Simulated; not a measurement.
{"formula": "Pd5Zn2As", "space_group": "Pbam", "property": "orbital make-up of the electronic states", "method": {"name": "r²SCAN, with Löwdin's projections of the states", "program": "our DFT code", "known_error": "In our tests on 61 crystals, our DFT code and VASP agreed within 0.05 eV on a centre and 1 point on a share nine times in ten, but another choice of orbitals often changes a share by 10 to 60% of itself, and typically moves a centre by 0.1 eV, or by 0.3 for an early metal's d and 0.7 for a metal's p."}, "notes": ["Our DFT code projects the states on free atoms' orbitals, made orthogonal by Löwdin's method, and our own script averages over energy, so counts and shares are approximate.", "A shell's centre is the mean energy of the middle 80% of its filled states, over all its element's atoms, and its marks are the means around their 10% and 90% points. Its count includes its share of the bonds, so a formally empty shell has one too.", "In our tests against measurement (in arXiv:1505.05245 and arXiv:2007.11150), r²SCAN put the d states of Zn and Cd 1.6 to 3.2 eV too high.", "Energies are from the Fermi level, and states are counted down to −12 eV, or −17 for Zn 3d, As 4s and As 4p. A shell may have gaps between its marks, so its centre is a mean and needn't be a level. Weight in a distant band can pull a mark far out, and the centre too.", "Densities of states are of both spins, and are converged to about 5%, except beside narrow peaks and in dips. Those at the Fermi level are averaged over about 0.1 eV, so beside a steep edge they take in its tail.", "The rest of the states lies in shells that aren't named, such as most elements' outer s, or in no orbital, as between the atoms. Most metals' empty p shells aren't projected on, so their neighbours' counts and shares take in part of that weight."], "structure": {"cell": {"a": 5.535, "b": 10.447, "c": 4.048}, "sites": [["Pd", "2a", 0, 0, 0], ["Pd", "4g", 0.1034, 0.2694, 0], ["Pd", "4h", 0.1834, 0.6014, 0.5], ["Zn", "4h", 0.1366, 0.8503, 0.5], ["As", "2c", 0, 0.5, 0]], "relaxed_in": "r²SCAN", "starting_structure": "a calculated one from the Alexandria database"}, "values": {"filled_shells": {"Pd 4d": {"electrons_per_atom": 9.4, "centre_eV": -3.28, "lower_mark_eV": -5.4, "upper_mark_eV": -1.6}, "Zn 3d": {"electrons_per_atom": 10.0, "centre_eV": -7.46, "lower_mark_eV": -7.7, "upper_mark_eV": -6.7}, "As 4s": {"electrons_per_atom": 1.6, "centre_eV": -12.32, "lower_mark_eV": -13.1, "upper_mark_eV": -4.3}, "As 4p": {"electrons_per_atom": 3.5, "centre_eV": -5.03, "lower_mark_eV": -7.3, "upper_mark_eV": -1.0}}, "states_at_the_fermi_level_per_eV_per_atom": 0.34, "mean_states_per_eV_per_atom_in_ranges_from_the_fermi_level": {"−1.5 to 0 eV": 0.42, "−0.3 to 0 eV": 0.29, "0 to 0.3 eV": 0.37, "0 to 1.5 eV": 0.34}, "shares_at_the_fermi_level_percent": {"Pd 4d": 49, "As 4p": 16, "As 4s": 3, "the rest": 32}, "states_at_the_fermi_level_per_eV_per_atom_of_its_element": {"Pd 4d": 0.27, "Zn 3d": 0.003, "As 4s": 0.077, "As 4p": 0.43}}, "ground_state": {"method": "r²SCAN", "program": "our DFT code", "energy_above_hull_meV_per_atom": 0, "magnetic_order": "none"}, "notes_on_the_results": {"notes": ["Within 1.5 eV of the Fermi level the density of states, per eV and atom and averaged over about 0.1 eV, is highest (0.91) at the lower end of that range. Within 1.5 eV of the Fermi level it is lowest (0.24) at −0.30 eV."]}, "run_times": {"this_property": ["Our DFT code, r²SCAN single point with density of states (16 atoms, 252 k-points, 1,344-point k-mesh for the density of states): 1.7 min on 16 vCPUs (Intel Xeon)."]}}